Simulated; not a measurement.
{"formula": "Ca6SbAs2I3", "space_group": "C2/m", "property": "electric field gradients and quadrupole couplings", "method": {"name": "r²SCAN+rVV10", "program": "dft", "known_error": "In our tests on 74 crystals, 83 quadrupole couplings of various elements lay typically 10% from the measured ones, and within 25% four times in five, though small ones can be far off."}, "notes": ["The gradients are for atoms at rest. Vzz is the tensor's principal value of largest size. A coupling is the size of eQVzz/h, for the isotope's tabulated quadrupole moment Q (Stone, IAEA, INDC(NDS)-0833, 2021). A site's number counts its element's sites in the structure's order.", "Spin–orbit coupling is left out, which can move the gradients at and beside Sb and I. In our tests it moved some heavy elements' by next to nothing, and Bi's in Bi₂Se₃ by over half.", "The remaining notes are on the crystal's structure and ground state.", "The gap in r²SCAN+rVV10 is typically 20 to 30% too narrow, by our tests.", "With spin–orbit coupling a gap in r²SCAN+rVV10 is usually too narrow, so it needn't be nearer the real one than the gap without."], "values": {"sites": {"Ca1": {"Vzz_1e21_V_per_m2": 1.64, "asymmetry": 0.1, "isotope": "43Ca", "quadrupole_coupling_size_MHz": 1.62, "highest_NQR_line_MHz": 0.346}, "Ca2": {"Vzz_1e21_V_per_m2": 1.62, "asymmetry": 0.1, "isotope": "43Ca", "quadrupole_coupling_size_MHz": 1.6, "highest_NQR_line_MHz": 0.343}, "Sb": {"Vzz_1e21_V_per_m2": 4.19, "asymmetry": 0.03, "isotope": "121Sb", "quadrupole_coupling_size_MHz": 55.1, "highest_NQR_line_MHz": 16.5}, "As": {"Vzz_1e21_V_per_m2": 3.3, "asymmetry": 0.01, "isotope": "75As", "quadrupole_coupling_size_MHz": 24.8, "highest_NQR_line_MHz": 12.4}, "I1": {"Vzz_1e21_V_per_m2": -3.43, "asymmetry": 0.14, "Vzz_axis": "at 79° to its shortest bond (to Ca)", "isotope": "127I", "quadrupole_coupling_size_MHz": 57.1, "highest_NQR_line_MHz": 17.1}, "I2": {"Vzz_1e21_V_per_m2": 1.67, "asymmetry": 0.08, "Vzz_axis": "at 45° to its shortest bond (to Ca)", "isotope": "127I", "quadrupole_coupling_size_MHz": 27.8, "highest_NQR_line_MHz": 8.34}}}, "structure": {"cell": {"a": 7.69, "b": 13.321, "c": 7.852, "beta": 109.03}, "sites": [["Ca", "4i", 0.2814, 0, 0.8013], ["Ca", "8j", 0.24, 0.1738, 0.1989], ["Sb", "2a", 0, 0, 0], ["As", "4g", 0, 0.3334, 0], ["I", "2d", 0, 0.5, 0.5], ["I", "4h", 0, 0.1662, 0.5]], "relaxed_in": "r²SCAN+rVV10", "starting_structure": "a calculated one from the Alexandria database"}, "ground_state": {"method": "r²SCAN+rVV10", "program": "dft", "energy_above_hull_meV_per_atom": 10, "magnetic_order": "none"}, "notes_on_the_results": {"notes": ["By Löwdin's projections, I1's p orbital along the axis of Vzz holds 1.82 electrons, and the two across it 1.81 each on average; I2's p orbital along the axis of Vzz holds 1.80 electrons, and the two across it 1.81 each on average. These counts move charge from anions to cations, so they compare only between sites with like neighbours, and to about 0.03 electron. In our tests an imbalance of under 0.2 electron followed the gradient poorly."]}, "run_times": {"this_property": ["r²SCAN+rVV10 single point with electric field gradients (12 atoms, 108 k-points): 10 s on 16 vCPUs (AMD EPYC).", "r²SCAN+rVV10 single point (12 atoms, 108 k-points): 22 s on 16 vCPUs (Intel Xeon).", "Together these used 8.5 vCPU-minutes."]}}